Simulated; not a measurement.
{"fragment": "CH2C(O)CHCHCH", "formula": "C5H5O", "face": "Mo(110)", "about": "Part of a network of reactions for the thermal atomic layer deposition of Mo on itself. The slab was cut from the crystal at rev-vdW-DF2's lattice (a = 3.149 Å), and is 6.7 Å thick, with its lowest 50% of atoms held. In rev-vdW-DF2's tests of this slab with Cl, CO and an adatom, a finer k-mesh than the energies' moved an energy of adsorption by up to 0.03 eV (1.5%), a wider cell (where the site was the same) by 0.02 eV (0.8%), and more held layers by 0.02 eV (0.9%), where the percentages are of those energies' mean size. ", "method": "Plane-wave PAW DFT. rev-vdW-DF2 made the structures and vibrations, from starts that learned potentials proposed, and r²SCAN+rVV10, optB88-vdW and RPBE are single points on those structures. optB88-vdW is close kin to rev-vdW-DF2, so their agreement shows little, and RPBE has no dispersion, so it binds large fragments too weakly. A star marks what is adsorbed. Each fragment is alone in its cell on a clean face, where a film that grows is crowded and rough. Energies are electronic, with no zero-point energy unless they say so. The slab is Mo64, with its lowest 32 atoms held, in a cell of 1.12 nm² by 22.5 Å, with a dipole correction. Its k-mesh is 2×2 shifted for structures and 3×3 for energies, which are extrapolated from a Gaussian smearing of 0.2 eV. Each energy had a search for lower electronic states. rev-vdW-DF2's also tested for a magnet, and the other methods have spin only where it found one. Free molecules and solids were relaxed in rev-vdW-DF2 too, in cells and meshes of their own, and each method has one cutoff for them and the slab. Atoms count as bonded within 1.22 times the sum of their covalent radii plus 0.1 Å, and hollows of different stacking aren't told apart. Wavenumbers are with the slab held still, so by the reduced mass the stretch of a bond to one of its atoms is too low, by up to about half where that atom is much the lighter.", "search": "The learned potential PET-MAD relaxed 112 starts, which were made by docking it at random sites. It then tried 96 changes to the lowest. Another learned potential relaxed 144 more starts. DFT relaxed 5 of the proposed structures.", "known_errors": ["Against 9 binding energies of H, O and small molecules on Ru, Rh and Ir, derived from measurements, the mean absolute error was 0.33 eV (29% of the mean size) in rev-vdW-DF2, 0.49 (43%) in r²SCAN+rVV10, 0.33 (29%) in optB88-vdW and 0.29 (25%) in RPBE. In rev-vdW-DF2, all of them were too strong. RPBE's error is mostly that of NH₃ and two alkanes, which it binds too weakly or not at all. In rev-vdW-DF2, 7 differences between them of over 0.2 eV (0.61 on average) were 25% off, and 100% had the right sign. So rev-vdW-DF2 missed our pass mark (0.2 eV and 25%, with differences under 50% off and 85% right in sign). Trends between faces are barely tested. No measured case had a halogen, a precursor or a large ligand, or was on Mo or a compound.", "A random 75 early fragments were searched again, about three times as hard and from another seed. In rev-vdW-DF2 that found a state over 0.1 eV lower (3% of a mean formation energy) in 6 of them, by at most 0.8 eV. The larger ones among them had had about 50 to 65 starts on PET-MAD, where later ones have 112."], "first_starts_that_became_something_else_on_PET-MAD": {"cyclo[C(CH2)CHCHCHO]*": 2, "cyclo[C(O)CH2CCHCH]* + H*": 1, "cyclo[C(O)CH(CCH)CH2]* + H*": 1, "CH2C(O)CHCCH* + H*": 1}, "formation_energy_eV": {"reaction": "5 CH4(g) + H2O(g) → CH2C(O)CHCHCH* + 8.5 H2(g)", "rev-vdW-DF2": 2.62, "r²SCAN+rVV10": 3.03, "optB88-vdW": 2.67, "RPBE": 4.95, "range": "2.33 eV, 70% of their mean size (0.41 eV without RPBE)", "signs": "agree"}, "in_rev-vdW-DF2": {"bonded": "C to 3 Mo; H to 1 Mo; C to 1 Mo (×2); C to 2 Mo (×2); O to 2 Mo", "bonds_to_the_slab_Å": {"C1–Mo(s)": [2.17, 2.22, 2.29], "H2–Mo(s)": [2.04], "C3–Mo(s)": [2.28], "C5–Mo(s)": [2.61, 2.66], "C7–Mo(s)": [2.23], "C8–Mo(s)": [2.34, 2.5], "O11–Mo(s)": [2.12, 2.25]}, "own_bonds_Å": {"C1–H2": 1.15, "C1–C3": 1.43, "C3–C5": 1.44, "C5–C7": 1.43, "C7–C8": 1.46, "C7–O11": 1.37}, "bader_charge_e": -1.79, "bader_charges_e": {"C1": -0.63, "C3": -0.14, "C5": -0.13, "C7": 0.4, "C8": -0.32, "O11": -1.1}, "work_function_eV": {"clean": 4.84, "with_it": 4.31}, "d_band_centre_of_the_bonded_atoms_when_clean_eV": -0.21, "largest_move_of_a_slab_atom_Å": 0.17, "wavenumbers_cm-1": "156 176 235 258 303 329 374 404 427 473 510 569 637 657 704 764 826 859 902 957 1043 1161 1183 1244 1274 1354 1373 1433 2447 2843 3021 3040 3070", "poses_and_their_eV_above_it_on_the_structures_mesh": [["C to 3 Mo; H to 1 Mo; C to 1 Mo (×2); C to 2 Mo (×2); O to 2 Mo", 0.0], ["C to 3 Mo; C to 2 Mo (×3); C to 1 Mo; O to 2 Mo", 0.24], ["C to 3 Mo; C to 2 Mo (×2); H to 1 Mo; C to 1 Mo (×2); O to 2 Mo", 0.33], ["C to 3 Mo (×2); C to 2 Mo (×2); C to 1 Mo; O to 2 Mo", 0.41], ["C to 3 Mo; H to 1 Mo; C to 1 Mo (×3); C to 2 Mo; O to 2 Mo", 0.43]], "structure_Å": "C1 0.00 0.00 1.56; H2 0.98 0.40 2.01; C3 -0.44 -1.14 2.32; H4 0.25 -1.65 2.99; C5 -1.80 -1.62 2.32; H6 -1.95 -2.58 2.83; C7 -2.98 -0.87 2.07; C8 -4.29 -1.51 2.05; H9 -5.13 -0.81 2.25; H10 -4.34 -2.43 2.66; O11 -2.89 0.45 1.69; Mo(s) -0.30 -1.76 0.13; Mo(s) -1.33 0.96 0.15; Mo(s) 1.40 0.84 0.06; Mo(s) -3.10 -1.84 0.06; Mo(s) -5.81 -1.63 0.07; Mo(s) -4.08 1.01 0.03"}, "run_times": ["a search for a fragment's poses with the learned potential PET-MAD (75 atoms): 421 s on 16 vCPUs (AMD EPYC).", "relaxations with a learned potential, and not DFT (75 atoms): 20 s on one shared H100.", "rev-vdW-DF2 relaxation of a slab, 6 runs (64 to 75 atoms): 29 to 287 s each on 16 vCPUs (AMD EPYC, Intel Xeon).", "rev-vdW-DF2 single point on a slab, with a search for lower electronic states, 3 runs (64 to 75 atoms): 19 to 448 s each on 16 vCPUs (AMD EPYC).", "r²SCAN+rVV10 single point on a slab, with a search for lower electronic states, 2 runs (64 to 75 atoms): 123 to 130 s each on 16 vCPUs (AMD EPYC).", "optB88-vdW single point on a slab, with a search for lower electronic states, 2 runs (64 to 75 atoms): 37 to 55 s each on 16 vCPUs (AMD EPYC).", "RPBE single point on a slab, with a search for lower electronic states, 2 runs (64 to 75 atoms): 32 to 40 s each on 16 vCPUs (AMD EPYC).", "rev-vdW-DF2 force constants of an adsorbate by finite differences in the DFT code, 2 runs (75 atoms): 904 to 1,859 s each on 16 vCPUs (Intel Xeon)."]}